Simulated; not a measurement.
{"series": "Ru(tmm)(CO)* (tmm is trimethylenemethane, C4H6), on the clean faces of conductors", "what_changes": "the face", "about": "These values are gathered from the members' own records, and the series may have further members that aren't given here. A pair of members is compared in the methods that have both. The methods disagree on it if two put it in opposite orders, each by more than any stated margin, and it's otherwise too close to tell if one is within that margin. Signs are counted likewise. A percentage is null where the mean size is within the margin. Agreement between methods doesn't show that they're right.", "quantities": [{"quantity": "the energy of Ru(solid) + 5 CH4(g) + H2O(g) → Ru(tmm)(CO)* + 8 H2(g), in eV", "methods_and_checks": ["Plane-wave PAW DFT. rev-vdW-DF2 made the structures and vibrations, from starts that learned potentials proposed, and r²SCAN+rVV10, optB88-vdW and RPBE are single points on those structures. optB88-vdW is close kin to rev-vdW-DF2, so their agreement shows little, and RPBE has no dispersion, so it binds large fragments too weakly. A star marks what is adsorbed. Each fragment is alone in its cell on a clean face, where a film that grows is crowded and rough. Energies are electronic, with no zero-point energy unless they say so. Against 9 binding energies of H, O and small molecules on Ru, Rh and Ir, derived from measurements, the mean absolute error was 0.33 eV (29% of the mean size) in rev-vdW-DF2, 0.49 (43%) in r²SCAN+rVV10, 0.33 (29%) in optB88-vdW and 0.29 (25%) in RPBE. In rev-vdW-DF2, all of them were too strong. RPBE's error is mostly that of NH₃ and two alkanes, which it binds too weakly or not at all. In rev-vdW-DF2, 7 differences between them of over 0.2 eV (0.61 on average) were 25% off, and 100% had the right sign. So rev-vdW-DF2 missed our pass mark (0.2 eV and 25%, with differences under 50% off and 85% right in sign). Trends between faces are barely tested. No measured case had a halogen, a precursor or a large ligand, or was on Mo or a compound. In all 26 whole reactions that were checked against tabulated enthalpies (of metal halides, carbonyls and RuO₄), all four methods put the way from the gaseous precursor to the film too far uphill, by a mean 1.6 to 1.9 eV a molecule (47% to 57% of the mean size). Their spread doesn't show this error, and how it's shared among the steps is unknown."], "members": [{"member": "CsCl-type RuSi(110)", "rev-vdW-DF2": 5.13, "r²SCAN+rVV10": 5.64, "optB88-vdW": 5.05, "RPBE": 6.86}, {"member": "Ru(0001)", "rev-vdW-DF2": 4.25, "r²SCAN+rVV10": 4.57, "optB88-vdW": 4.29, "RPBE": 6.37}, {"member": "Ru(10-11)", "rev-vdW-DF2": 3.6, "r²SCAN+rVV10": 3.93, "optB88-vdW": 3.61, "RPBE": 5.67}, {"member": "Ru(10-15)", "rev-vdW-DF2": 2.95, "r²SCAN+rVV10": 3.26, "optB88-vdW": 2.88, "RPBE": 4.82}, {"member": "RuAl(100)", "rev-vdW-DF2": 4.49, "r²SCAN+rVV10": 5.19, "optB88-vdW": 4.32, "RPBE": 5.71}, {"member": "RuAl(110)", "rev-vdW-DF2": 4.57, "r²SCAN+rVV10": 4.97, "optB88-vdW": 4.55, "RPBE": 6.33}], "agreement": {"margin": 0.05, "all methods but RPBE": {"on_each_member's_sign": {"agree": 6, "disagree": 0}, "on_each_pair's_order": {"agree": 13, "disagree": 1, "too_close_to_tell": 1}}, "all methods": {"on_each_member's_sign": {"agree": 6, "disagree": 0}, "on_each_pair's_order": {"agree": 11, "disagree": 2, "too_close_to_tell": 2}}, "r²SCAN+rVV10 against rev-vdW-DF2": {"on_each_member's_sign": {"agree": 6, "disagree": 0}, "on_each_pair's_order": {"agree": 14, "disagree": 1}, "mean_difference": 0.428, "mean_absolute_difference_as_percent_of_the_mean_size": 10.3, "mean_absolute_difference_in_changes_between_members_as_percent_of_their_mean_size": 18.4}, "optB88-vdW against rev-vdW-DF2": {"on_each_member's_sign": {"agree": 6, "disagree": 0}, "on_each_pair's_order": {"agree": 14, "disagree": 0, "too_close_to_tell": 1}, "mean_difference": -0.0483, "mean_absolute_difference_as_percent_of_the_mean_size": 1.6, "mean_absolute_difference_in_changes_between_members_as_percent_of_their_mean_size": 9.8}, "RPBE against rev-vdW-DF2": {"on_each_member's_sign": {"agree": 6, "disagree": 0}, "on_each_pair's_order": {"agree": 12, "disagree": 1, "too_close_to_tell": 2}, "mean_difference": 1.79, "mean_absolute_difference_as_percent_of_the_mean_size": 43.1, "mean_absolute_difference_in_changes_between_members_as_percent_of_their_mean_size": 40.1}}}]}